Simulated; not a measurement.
{"conductor": "TiSi2 (C54)", "space_group": "Fddd", "boundary": "(133) twin boundary", "disorientation_deg": 97, "series": ["The resistance of grain boundaries in TiSi2 (C54): twins by 180° about the boundary's normal", "The resistance of the (133) twin boundary in C54 conductors"], "method": "Landauer transmission at zero bias between two semi-infinite perfect crystals, from plane-wave PAW DFT in our DFT code, in r²SCAN, PBEsol and LAK (the meta-GGA of Lebeda, Aschebrock and Kümmel), all on one structure. The junction's potential comes from a slab of 156 atoms, with about 15 Å or more of each crystal, k-points that span 38 Å or more, a Gaussian smearing of 0.1 eV and no search for lower electronic states. The program then solved that slab again with Fermi–Dirac occupations at 300 K, on k-points that it chose for an error of 1% in the resistance (102 inequivalent ones in r²SCAN, where the table of runs counts the first run's). Each crystal's potential comes from a bulk run of its own. The plane waves fade out smoothly around 360 eV in r²SCAN, 330 eV in PBEsol and 570 eV in LAK. The conductance per area, G, is averaged over the electrons' energies at 300 K, with the atoms at rest, and is summed over 823 inequivalent k-points in r²SCAN, which the program refined. With G₁ and G₂ the perfect crystals' ballistic conductances, the specific resistance is 1/G − (1/G₁ + 1/G₂)/2, a formula that takes the arriving electrons' directions to be randomised. 1 fΩ m² is 10⁻¹⁵ Ω m².", "structure_found_by": "The clean boundary is flat, ordered and at 0 K. 491 trials on interatomic potentials, ranked by the learned potential PET-MAD, proposed its forms, at the crystal's own composition. r²SCAN relaxed the best in a periodic bicrystal, whose boundaries are about 13 Å apart, and this is the lowest that ended soundly, or the simplest that ties with it. It was then set between two perfect crystals at r²SCAN's lattice, which were held at the offset of that bicrystal's grains, and r²SCAN relaxed the 18 Å between them again, in a slab with about 7 Å or more of each.", "tests": "On 15 ordered grain boundaries in 11 conductors, 25 Å of each crystal in the slab changed the resistance by at most 0.5%. Relaxing a region about 10 Å thicker around each of those boundaries changed its resistance by at most 2%. As a second code, SIESTA with TBtrans repeated 200 of our smaller ordered boundaries in PBEsol, on the same structures and by the same formula. Of those, 95 had a guest, and 183 were drawn at random. It gave no result on 2 more. Our DFT code's whole resistance differed from SIESTA's by a median 1.3%, and by at most 20%.", "lab_check": "We found no usable measurement of the resistance of a boundary or fault in such a compound. On elemental metals' clean boundaries this method missed its lab check, as in earlier studies, since real polycrystals resisted up to several times as much.", "results": {"r²SCAN": {"specific_resistance_fOhm_m2": 1.77, "conductance_per_fOhm_m2": 0.2963, "perfect_crystal's_ballistic_conductance_per_fOhm_m2": 0.623, "percent_of_channels_reflected": 52.4, "program's_estimate_of_the_k_sum's_error_in_the_conductance_percent": 0.7}, "PBEsol": {"specific_resistance_fOhm_m2": 1.78, "conductance_per_fOhm_m2": 0.2951, "perfect_crystal's_ballistic_conductance_per_fOhm_m2": 0.622, "percent_of_channels_reflected": 52.6, "program's_estimate_of_the_k_sum's_error_in_the_conductance_percent": 0.7}, "LAK": {"specific_resistance_fOhm_m2": 1.72, "conductance_per_fOhm_m2": 0.3015, "perfect_crystal's_ballistic_conductance_per_fOhm_m2": 0.627, "percent_of_channels_reflected": 51.9, "program's_estimate_of_the_k_sum's_error_in_the_conductance_percent": 0.7}}, "range_across_methods_as_percent_of_their_mean": 3.5, "resistivity_that_one_such_boundary_across_a_line_every_10_nm_would_add_uOhm_cm": {"r²SCAN": 17.7, "PBEsol": 17.8, "LAK": 17.2}, "copper_calculated_likewise": {"boundary": "Σ5 (210)[001] symmetric tilt boundary", "specific_resistance_fOhm_m2": {"r²SCAN": 0.142, "PBEsol": 0.14, "LAK": 0.146}, "this_boundary's_over_that": {"r²SCAN": 12, "PBEsol": 13, "LAK": 12}}, "the_boundary": {"about": "In r²SCAN, for the clean boundary in the periodic bicrystal. A bond joins unlike atoms within 3.47 Å. An atom is disturbed if its neighbours lie, as a root mean square, over a tenth of the shortest bond from their places in either grain.", "lattice_constants_A": [4.779, 8.228, 8.521], "energy_J_m2": 0.612, "excess_volume_A3_per_A2": 0.06, "repeat's_area_A2": 45.9, "the_boundary's_plane_is": "a mirror", "disturbed_atoms_per_nm2": 13.1, "net_bonds_missing_per_nm2": 0.0, "shortest_distances_A": {"bicrystal": {"Si–Si": 2.45, "Si–Ti": 2.46, "Ti–Ti": 3.02}, "bulk": {"Si–Si": 2.52, "Si–Ti": 2.55, "Ti–Ti": 3.19}}}, "its_electrons": {"method": "r²SCAN", "percent_reflected_at_0.15_eV_below_the_Fermi_level_at_it_and_0.15_eV_above": [52, 52, 56], "least_and_most_Bader_charge_e": {"between_the_crystals": {"Si": [-0.77, -0.5], "Ti": [1.18, 1.28]}, "in_the_lower_crystal": {"Si": -0.62, "Ti": 1.25}}}, "structure": {"repeat_in_the_plane_A": [[5.9227, 0.0, 0.0], [2.8576, 7.7552, 0.0]], "lower_crystal": {"fills_the_heights_below_A": 3.677, "vectors_A": [[-5.9227, 0.0, 0.0], [-2.8576, -7.7552, 0.0], [2.8576, 3.338, 1.8237]], "atoms_A": [["Ti", 4.338, 6.099, 7.097], ["Ti", 4.442, 6.074, 3.905], ["Si", 3.617, 5.681, -0.175], ["Si", 5.475, 6.416, 1.603], ["Si", 2.513, 5.311, 2.059], ["Si", 6.371, 6.836, 5.752]]}, "atoms_between_A": [["Si", 2.515, 0.896, 3.887], ["Ti", 4.439, 6.07, 3.903], ["Si", 3.51, 3.496, 3.928], ["Si", 2.409, 5.334, 5.25], ["Ti", 1.477, 2.76, 5.276], ["Si", 0.547, 0.181, 5.297], ["Si", 5.364, 4.233, 5.705], ["Ti", 4.443, 1.658, 5.731], ["Si", 6.364, 6.835, 5.75], ["Si", 2.416, 0.917, 7.069], ["Ti", 4.338, 6.099, 7.102], ["Si", 3.409, 3.528, 7.113], ["Si", 8.226, 7.57, 7.52], ["Ti", 7.294, 4.994, 7.549], ["Si", 6.372, 2.416, 7.579], ["Si", 5.265, 4.251, 8.899], ["Ti", 4.332, 1.681, 8.924], ["Si", 6.247, 6.851, 8.951], ["Ti", 1.371, 0.575, 9.355], ["Si", 2.296, 3.161, 9.352], ["Si", 3.327, 5.752, 9.398], ["Si", 8.154, 7.602, 10.682], ["Ti", 7.226, 5.031, 10.76], ["Si", 6.304, 2.445, 10.799], ["Si", 5.062, 6.486, 11.161], ["Ti", 4.192, 3.879, 11.192], ["Si", 3.211, 1.35, 11.231], ["Si", 5.946, 4.662, 12.826], ["Si", 5.008, 1.966, 12.826], ["Si", 3.193, 5.725, 12.826], ["Si", 2.219, 3.194, 12.826], ["Ti", 7.01, 7.206, 12.826], ["Ti", 1.26, 0.569, 12.826], ["Si", 3.211, 1.35, 14.421], ["Ti", 4.192, 3.879, 14.46], ["Si", 5.062, 6.486, 14.491], ["Si", 6.304, 2.445, 14.853], ["Ti", 7.226, 5.031, 14.892], ["Si", 8.154, 7.602, 14.97], ["Si", 3.327, 5.752, 16.254], ["Si", 2.296, 3.161, 16.3], ["Ti", 1.371, 0.575, 16.297], ["Si", 6.247, 6.851, 16.701], ["Ti", 4.332, 1.681, 16.728], ["Si", 5.265, 4.251, 16.754], ["Si", 6.372, 2.416, 18.073], ["Ti", 7.294, 4.994, 18.103], ["Si", 8.226, 7.57, 18.132], ["Si", 3.409, 3.528, 18.539], ["Ti", 4.338, 6.099, 18.55], ["Si", 2.416, 0.917, 18.583], ["Si", 6.364, 6.835, 19.902], ["Ti", 4.443, 1.658, 19.921], ["Si", 5.364, 4.233, 19.947], ["Si", 0.547, 0.181, 20.356], ["Ti", 1.477, 2.76, 20.376], ["Si", 2.409, 5.334, 20.402], ["Si", 3.51, 3.496, 21.724], ["Ti", 4.439, 6.07, 21.749], ["Si", 2.515, 0.896, 21.766]], "upper_crystal": {"fills_the_heights_above_A": 21.975, "vectors_A": [[5.9227, 0.0, 0.0], [2.8576, 7.7552, 0.0], [-2.8576, -3.338, 1.8237]], "atoms_A": [["Ti", 4.442, 1.656, 19.923], ["Ti", 4.338, 1.682, 16.731], ["Si", 5.163, 2.074, 12.651], ["Si", 3.306, 1.34, 14.429], ["Si", 6.267, 2.444, 14.885], ["Si", 2.409, 0.919, 18.578]]}}, "run_times": ["r²SCAN relaxation between two leads, in our DFT code (108 atoms): 13 s on one H200.", "r²SCAN transmission in our DFT code (156 atoms): 174 s on one H200.", "PBEsol transmission in our DFT code (156 atoms): 137 s on one H200.", "LAK transmission in our DFT code (156 atoms): 280 s on one H200."]}